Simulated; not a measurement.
{"formula": "InRhTeO6", "space_group": "P-31c", "property": "effective masses", "method": {"name": "r²SCAN without spin–orbit coupling or phonons, as the bare bands' conductivity masses, averaged over each edge's carriers at 300 K", "program": "The DFT code and BoltzTraP2 26.3.1"}, "notes": ["A carrier's mass is the harmonic mean over directions.", "The distance to the next band is the least at one k-point, among the states within 0.1 eV of the edge.", "Coordinates of k are in the reciprocal axes of the conventional cell.", "The remaining notes are on the crystal's structure and ground state.", "The gap of an oxide of Zn, Cd, In or tetravalent Sn in r²SCAN is often half the real one."], "caution": "Some of these results are doubtful; see the notes after them.", "values": {"electron_mass_mₑ": 0.38, "electron_masses_by_direction_mₑ": {"in the ab plane": 0.41, "along c": 0.34}, "electron_density_of_states_mass_mₑ": 0.37, "effective_density_of_conduction_states_at_300_K_per_cm3": 5.7e+18, "conduction_bottom_at": "Γ", "distance_to_the_next_conduction_band_eV": 1.74, "hole_mass_mₑ": 5.3, "hole_masses_by_direction_mₑ": {"in the ab plane": 4.6, "along c": 7.7}, "hole_density_of_states_mass_mₑ": 15, "effective_density_of_valence_states_at_300_K_per_cm3": 1.4e+21, "valence_top_at": "near k = (0.52, −0.04, 0.32)", "distance_to_the_next_valence_band_eV": 0.0}, "structure": {"cell": {"a": 5.159, "c": 9.139}, "sites": [["In", "2b", 0, 0, 0], ["Rh", "2c", "1/3", "2/3", 0.25], ["Te", "2d", "2/3", "1/3", 0.25], ["O", "12i", 0.0122, 0.3589, 0.6335]], "relaxed_in": "r²SCAN", "starting_structure": "a calculated one from the Alexandria database"}, "ground_state": {"method": "r²SCAN", "program": "dft", "energy_above_hull_meV_per_atom": 0, "magnetic_order": "none"}, "notes_on_the_results": {"notes": ["The gap of these bands, 1.12 eV, is well under HSE06's with spin–orbit coupling, 2.33, but HSE06 can overstate the gaps of such compounds, so either may be the nearer."], "on_the_method": {"known_error": "We have no test on bands as narrow as its holes', whose masses depend strongly on the functional, and whose real carriers often hop as small polarons."}}, "run_times": {"this_property": ["r²SCAN single point with band energies, 2 runs (18 atoms, 48 k-points): 10 s (bands at 1 k-point) and 16 s (bands at 40 k-points) on 4 vCPUs (AMD EPYC).", "r²SCAN single point with band energies, 4 runs (18 atoms, 48 k-points): from 10 s (bands at 85 k-points) to 22 s (bands at 320 k-points) on 16 vCPUs (AMD EPYC), summing to 60 s.", "BoltzTraP2, band interpolation and Boltzmann transport (18 atoms, 5 bands, 314 irreducible k-points): 6 s on 4 vCPUs (AMD EPYC).", "Together these used 18 vCPU-minutes."]}}